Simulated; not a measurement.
{"series": "H₂O through openings in monolayer 1H-MoS₂", "what_changes": "the opening", "about": "These values are gathered from the members' own records, and the series may have further members that aren't given here. A pair of members is compared in the methods that have both. The methods disagree on it if two put it in opposite orders, each by more than any stated margin, and it's otherwise too close to tell if one is within that margin. Signs are counted likewise. A percentage is null where the mean size is within the margin. Agreement between methods doesn't show that they're right.", "quantities": [{"quantity": "the highest saddle on the lowest way through that was found, over the free gas and the empty sheet (negative where it's no barrier to a molecule that comes from the gas), in eV", "methods_and_checks": ["Plane-wave PAW DFT in VASP 6.6.1, on a neutral, free-standing sheet. r²SCAN+rVV10 (in TaS₂ and NbS₂, rev-vdW-DF2) relaxed the minima and paths, which the learned potential PET-MAD-S 1.6 proposed, and the other functionals are single points at its structures. Energies are static, with no zero-point terms. This kind missed four of its five marks against measurements, in r²SCAN+rVV10, one of them only for want of two rates. The barriers out of bilayer silica's cage for Ar, Kr and Xe are 1% under, 11% over and 22% over those that we infer from release temperatures on Ru (Zhong et al., Adv. Funct. Mater. 29, 1806583), so their rise from Ar to Xe is 57% too steep. Ten wells on graphene are 19% deeper in all than values scaled from graphite's, and neon's twice as deep. Three wells' heights are within 4%. Of twelve measured limits on rates through perfect sheets, ten are met, and for two we have no rate. We found no measured barrier for a known vacancy, boundary or hole, so those are unchecked. The search can miss a lower path or minimum. Eight random cases were searched again, harder and from another seed: seven gave the same within 2 meV, and one a top 16% higher. In cells 1.8 times as large, three cases on graphene and h-BN had tops and wells within 7%. The other functionals are at the main one's lattice constant, so part of their spread is strain. In graphene and h-BN, RPBE gains about 0.8 eV for each Å by which the sheet's bonds lengthen in all, which can be most of a low barrier, and rev-vdW-DF2 a third of that. On the chalcogenides that turns the relaxations' noise into up to 0.01 eV, or all of helium's well. "], "members": [{"member": "a 21.8° tilt boundary of pentagons and heptagons, with S–S bonds", "note": "The gas bonds to the opening on its way, so it may stay there, and block it or react further, instead of passing. On the way one of the gas's own bonds stretches to 2.2 Å, and then forms again. The search met a minimum in which the gas has broken, 2.08 eV over the free gas in r²SCAN+rVV10, which includes any change in the sheet's own form.", "r²SCAN+rVV10": 3.05, "HSE06+D3(BJ)": 3.23, "rev-vdW-DF2": 2.91, "RPBE+D3(0)": 3.39}, {"member": "no defect", "note": "There is no barrier to give, as the learned potential found no way on which the gas came through whole and left the sheet's atoms in their places. DFT didn't test that."}, {"member": "one Mo vacancy", "note": "There is no barrier to give, as the learned potential found no way on which the gas came through whole and left the sheet's atoms in their places. DFT didn't test that."}, {"member": "one S vacancy in the upper face", "note": "There is no barrier to give, as the learned potential found no way on which the gas came through whole and left the sheet's atoms in their places. DFT didn't test that."}, {"member": "two S vacancies, one in each face and as close as they can be", "note": "There is no barrier to give, as the learned potential found no way on which the gas came through whole and left the sheet's atoms in their places. DFT didn't test that. The search met a minimum in which the gas has broken, 1.95 eV under the free gas in r²SCAN+rVV10, which includes any change in the sheet's own form. The barrier to that wasn't calculated."}, {"member": "a vacancy of one Mo and three of its S neighbours (cut from the upper face)", "note": "The gas bonds to the opening on its way, so it may stay there, and block it or react further, instead of passing. The search met a minimum in which the gas has broken, 1.44 eV under the free gas in r²SCAN+rVV10, which includes any change in the sheet's own form. The barrier to that wasn't calculated. Another proposed path gave no reliable top, and could be lower.", "r²SCAN+rVV10": 1.68, "HSE06+D3(BJ)": 1.53, "rev-vdW-DF2": 1.82, "RPBE+D3(0)": 2.14}, {"member": "a vacancy of one Mo and all its six S neighbours", "note": "In r²SCAN+rVV10 the top lies under the free gas, so it's a barrier only to a molecule that has settled in a well. In r²SCAN+rVV10 the cell's moment at the top isn't that of the empty sheet and the free gas, so the top and any rate assume that the spin changes freely on the way. The gas bonds to the opening on its way, so it may stay there, and block it or react further, instead of passing. The search met a minimum in which the gas has broken, 3.43 eV under the free gas in r²SCAN+rVV10, which includes any change in the sheet's own form. The barrier to that wasn't calculated. 1 of the proposed minima didn't relax in DFT, and could be lower.", "r²SCAN+rVV10": -1.1, "HSE06+D3(BJ)": -1.21, "rev-vdW-DF2": -1.1, "RPBE+D3(0)": -0.8}, {"member": "a hole of one ring (three Mo and three S columns)", "note": "In r²SCAN+rVV10 the top lies under the free gas, so it's a barrier only to a molecule that has settled in a well. The gas bonds to the opening on its way, so it may stay there, and block it or react further, instead of passing. The search met a minimum in which the gas has bonded to the sheet, 1.93 eV under the free gas in r²SCAN+rVV10, which includes any change in the sheet's own form. ", "r²SCAN+rVV10": -1.73, "HSE06+D3(BJ)": -1.82, "rev-vdW-DF2": -1.52, "RPBE+D3(0)": -1.32}], "agreement": {"margin": 0.05, "all methods": {"on_each_member's_sign": {"agree": 4, "disagree": 0}, "on_each_pair's_order": {"agree": 6, "disagree": 0}}, "HSE06+D3(BJ) against r²SCAN+rVV10": {"on_each_member's_sign": {"agree": 4, "disagree": 0}, "on_each_pair's_order": {"agree": 6, "disagree": 0}, "mean_difference": -0.0425, "mean_absolute_difference_as_percent_of_the_mean_size": 7.0, "mean_absolute_difference_in_changes_between_members_as_percent_of_their_mean_size": 5.9}, "rev-vdW-DF2 against r²SCAN+rVV10": {"on_each_member's_sign": {"agree": 4, "disagree": 0}, "on_each_pair's_order": {"agree": 6, "disagree": 0}, "mean_difference": 0.0525, "mean_absolute_difference_as_percent_of_the_mean_size": 6.5, "mean_absolute_difference_in_changes_between_members_as_percent_of_their_mean_size": 7.0}, "RPBE+D3(0) against r²SCAN+rVV10": {"on_each_member's_sign": {"agree": 4, "disagree": 0}, "on_each_pair's_order": {"agree": 6, "disagree": 0}, "mean_difference": 0.378, "mean_absolute_difference_as_percent_of_the_mean_size": 20.0, "mean_absolute_difference_in_changes_between_members_as_percent_of_their_mean_size": 3.2}}}, {"quantity": "the lowest unbonded minimum that was found at the opening before any hump of the way through, from above, over the free gas and the empty sheet (negative where it binds), in eV", "methods_and_checks": ["Plane-wave PAW DFT in VASP 6.6.1, on a neutral, free-standing sheet. r²SCAN+rVV10 (in TaS₂ and NbS₂, rev-vdW-DF2) relaxed the minima and paths, which the learned potential PET-MAD-S 1.6 proposed, and the other functionals are single points at its structures. Energies are static, with no zero-point terms. This kind missed four of its five marks against measurements, in r²SCAN+rVV10, one of them only for want of two rates. The barriers out of bilayer silica's cage for Ar, Kr and Xe are 1% under, 11% over and 22% over those that we infer from release temperatures on Ru (Zhong et al., Adv. Funct. Mater. 29, 1806583), so their rise from Ar to Xe is 57% too steep. Ten wells on graphene are 19% deeper in all than values scaled from graphite's, and neon's twice as deep. Three wells' heights are within 4%. Of twelve measured limits on rates through perfect sheets, ten are met, and for two we have no rate. We found no measured barrier for a known vacancy, boundary or hole, so those are unchecked. The search can miss a lower path or minimum. Eight random cases were searched again, harder and from another seed: seven gave the same within 2 meV, and one a top 16% higher. In cells 1.8 times as large, three cases on graphene and h-BN had tops and wells within 7%. The other functionals are at the main one's lattice constant, so part of their spread is strain. In graphene and h-BN, RPBE gains about 0.8 eV for each Å by which the sheet's bonds lengthen in all, which can be most of a low barrier, and rev-vdW-DF2 a third of that. On the chalcogenides that turns the relaxations' noise into up to 0.01 eV, or all of helium's well. "], "members": [{"member": "a 21.8° tilt boundary of pentagons and heptagons, with S–S bonds", "r²SCAN+rVV10": -0.228, "HSE06+D3(BJ)": -0.219, "rev-vdW-DF2": -0.201, "RPBE+D3(0)": -0.172}, {"member": "no defect", "r²SCAN+rVV10": -0.147, "HSE06+D3(BJ)": -0.17, "rev-vdW-DF2": -0.135, "RPBE+D3(0)": -0.152}, {"member": "one Mo vacancy", "r²SCAN+rVV10": -0.192, "HSE06+D3(BJ)": -0.209, "rev-vdW-DF2": -0.171, "RPBE+D3(0)": -0.179}, {"member": "one S vacancy in the upper face", "r²SCAN+rVV10": -0.218, "HSE06+D3(BJ)": -0.232, "rev-vdW-DF2": -0.184, "RPBE+D3(0)": -0.225}, {"member": "two S vacancies, one in each face and as close as they can be", "r²SCAN+rVV10": -0.225, "HSE06+D3(BJ)": -0.21, "rev-vdW-DF2": -0.184, "RPBE+D3(0)": -0.172}, {"member": "a hole of one ring (three Mo and three S columns)"}], "agreement": {"margin": 0.02, "all methods": {"on_each_member's_sign": {"agree": 5, "disagree": 0}, "on_each_pair's_order": {"agree": 2, "disagree": 0, "too_close_to_tell": 8}}, "HSE06+D3(BJ) against r²SCAN+rVV10": {"on_each_member's_sign": {"agree": 5, "disagree": 0}, "on_each_pair's_order": {"agree": 5, "disagree": 0, "too_close_to_tell": 5}, "mean_difference": -0.006, "mean_absolute_difference_as_percent_of_the_mean_size": 7.7, "mean_absolute_difference_in_changes_between_members_as_percent_of_their_mean_size": 52.3}, "rev-vdW-DF2 against r²SCAN+rVV10": {"on_each_member's_sign": {"agree": 5, "disagree": 0}, "on_each_pair's_order": {"agree": 5, "disagree": 0, "too_close_to_tell": 5}, "mean_difference": 0.027, "mean_absolute_difference_as_percent_of_the_mean_size": 13.4, "mean_absolute_difference_in_changes_between_members_as_percent_of_their_mean_size": 36.4}, "RPBE+D3(0) against r²SCAN+rVV10": {"on_each_member's_sign": {"agree": 5, "disagree": 0}, "on_each_pair's_order": {"agree": 3, "disagree": 0, "too_close_to_tell": 7}, "mean_difference": 0.022, "mean_absolute_difference_as_percent_of_the_mean_size": 13.3, "mean_absolute_difference_in_changes_between_members_as_percent_of_their_mean_size": 94.4}}}]}